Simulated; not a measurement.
{"formula": "NaNiO2", "space_group": "C2/m", "property": "relaxed structure and ground state", "method": {"name": "PBE0", "program": "dft", "in_general": "The crystal is relaxed with density functional theory in a plane-wave PAW code, using PBE0, a hybrid functional with a quarter of exact exchange, with spin. DFT starts from a learned potential's guess (PET-MAD or PET-OMat) where that lies near the starting structure, and from the starting structure too where the guess goes far. A few collinear magnetic orders are tried wherever a moment survives, and the relaxation keeps the starting symmetry unless such an order lowers it. All this is at 0 K, for perfectly ordered crystals, without zero-point energy, spin–orbit coupling, a Hubbard U or long-range dispersion forces. Here r²SCAN relaxes each crystal first and searches its magnetic orders. PBE0 then relaxes it again on a coarser k-mesh, and its energy is corrected to the usual mesh by the change that r²SCAN shows between the two. In HSE06, where we tested it, that leaves an error of about 2 meV per atom in an insulator, and up to 20 in a metal. Where both functionals give a crystal no moments and a gap of over 0.15 eV, and r²SCAN shows that the coarser mesh displaces its structure, that is corrected in the same way.", "caveats": ["Elemental Ni's magnetic order and energy are in doubt, since its d orbitals have several states. In our tests in HSE06, a ferromagnet of lower symmetry lay 0.05 eV per atom below the cubic one that was compared."]}, "notes": ["Elemental Ni's magnetic order and energy are in doubt, since its d orbitals have several states. In our tests in HSE06, a ferromagnet of lower symmetry lay 0.05 eV per atom below the cubic one that was compared."], "structure": {"cell": {"a": 5.342, "b": 2.805, "c": 5.591, "beta": 110.96}, "sites": [["Na", "2a", 0, 0, 0], ["Ni", "2d", 0, 0.5, 0.5], ["O", "4i", 0.2106, 0, 0.695]], "relaxed_in": "PBE0", "starting_structure": "a measured one from the Crystallography Open Database", "before_relaxation": {"space_group": "C2/m", "cell": {"a": 5.33, "b": 2.86, "c": 5.59, "beta": 110.5}, "sites": [["Na", "2a", 0, 0, 0], ["Ni", "2d", 0, 0.5, 0.5], ["O", "4i", 0.222, 0, 0.705]]}}, "values": {"volume_Å3_per_atom": 9.78, "density_g_per_cm3": 4.83, "formation_energy_eV_per_atom": -1.363, "band_gap_eV": 3.2, "least_direct_gap_eV": 3.43, "magnetic_order": "antiferromagnetic", "net_spin_moment_μB_per_formula_unit": 0.0, "largest_atomic_spin_moment_μB": 0.88}, "measured": ["Measured at an unlisted temperature: a = 5.330 Å, b = 2.860 Å, c = 5.590 Å and β = 110.50° (Dyer et al., Journal of the American Chemical Society 76, 1499, 1954; COD 4124638). The relaxed volume is 2.0% smaller. In the measured cell, the relaxed fractional coordinates put every atom within 0.07 Å of its measured place."], "notes_on_the_results": {"notes": ["Relaxed NaNiO₂: space group C2/m, 4 atoms in the primitive cell, 9.78 Å³ per atom, 4.83 g/cm³", "Neighbours: Na has 6 O (4 at 2.32 and 2 at 2.35 Å) [NaO₆ octahedron, angles 74 to 106°]. Ni has 6 O (4 at 1.88 and 2 at 2.19 Å) [NiO₆ octahedron, uneven bonds, angles 84 to 96°]. O has 3 Ni (2 at 1.88 and 1 at 2.19 Å, the nearest two 96° apart) and 3 Na (2 at 2.32 and 1 at 2.35 Å). The shortest Na–Na distance is 2.80 Å, Ni–Ni 2.80 Å and Na–Ni 3.10 Å.", "Formation energy: −1.363 eV per atom, from bcc Na (space group Im-3m), fcc Ni (space group Fm-3m, antiferromagnetic in the lowest state that our search found in PBE0, unlike the real metal) and O₂ molecules.", "Magnetism: undecided, since PBE0 can't rank its best parallel and opposed orders. The results here are for the one that is antiferromagnetic, with no net moment. Spins are parallel out to 2.80 Å, and opposed in half of the Ni–Ni pairs at 3.02 Å. The spins form (1 0 −1) layers 2.2 Å apart, two up and two down. The moments within atomic spheres, whose radii are about 0.4 of each atom's shortest bond and so grow with it, are Ni ±0.88; O ±0.13 and ±0.05 μB. r²SCAN searched the magnetic orders from 12 collinear starts, and its best with opposed spins was then relaxed in PBE0, as were parallel spins. In PBE0 it lies 1.0 meV per Ni below them, which is too little to rank them. The order that can't be ranked against this one has a net moment. In r²SCAN itself, the best order with opposed spins lies 0.3 meV per Ni below parallel spins.", "r²SCAN had relaxed the crystal to 9.77 Å³ per atom.", "Band gap (PBE0): 3.20 eV, indirect. The least direct gap is 3.43 eV. That is in the zone of the magnetic cell, which is 4 times as large as the crystal's primitive cell and folds its bands. On this structure r²SCAN's gap is 0.64 eV, and its least direct gap is 0.90 eV."]}, "run_times": {"this_calculation": ["r²SCAN single point, 20 runs: from 4 s (4 atoms, 256 k-points, spin-polarised) to 17 s (16 atoms, 96 k-points, spin-polarised, light settings) on 4 vCPUs, summing to 3.5 min.", "r²SCAN single point, 5 runs (spin-polarised): from 4 s (16 atoms, 96 k-points, light settings) to 9 s (16 atoms, 240 k-points) on 16 vCPUs (AMD EPYC), summing to 32 s.", "r²SCAN relaxation, 2 runs (spin-polarised): 12 s (4 atoms, 500 k-points, 7 steps) and 13 s (16 atoms, 288 k-points, 5 steps) on 16 vCPUs (AMD EPYC).", "PBE0 single point, 3 runs (spin-polarised): from 16 s (16 atoms, 48 k-points) to 36 s (16 atoms, 64 k-points) on 16 vCPUs, summing to 79 s.", "PBEsol+U single point, 4 runs (spin-polarised): from 3 s (4 atoms, 64 k-points) to 5 s (16 atoms, 20 k-points) on 4 vCPUs (AMD EPYC), summing to 15 s.", "PBEsol+U search for the lowest filling of the orbitals, 2 runs (spin-polarised, light settings): 1 s (4 atoms, 64 k-points) and 4 s (16 atoms, 20 k-points) on 4 vCPUs (AMD EPYC).", "PBE0 single point, 2 runs (spin-polarised): 65 s (4 atoms, 256 k-points) and 5.0 min (16 atoms, 64 k-points) on 16 vCPUs (Intel Xeon).", "PBE0 relaxation, 2 runs (spin-polarised): 36 s (4 atoms, 256 k-points, 8 steps) and 2.4 min (16 atoms, 64 k-points, 6 steps) on 16 vCPUs (AMD EPYC).", "r²SCAN single point with band energies, 3 runs (16 atoms, 240 k-points, spin-polarised): from 8 s (bands at 38 k-points) to 41 s (bands at 45 k-points) on 16 vCPUs, summing to 85 s.", "PBE0 single point with band energies (16 atoms, 48 k-points, bands at 4 k-points, spin-polarised): 38 s on 16 vCPUs (AMD EPYC).", "Together these used 3.8 vCPU-hours."]}}